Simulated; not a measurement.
{"formula": "BaNi2(AsO4)2", "space_group": "R-3", "property": "band gap and magnetic moments under pressure", "method": {"name": "r²SCAN+U (U = 2.4 eV on Ni), from cells of slightly less and more volume with the shape and atoms relaxed, at 0 K", "program": "dft", "known_error": "In our tests of r²SCAN on nine mostly stiff crystals without moments, the gap's dE/d ln V was on average 1.0 eV from the measured one and its dE/dP 7 meV per GPa, though a soft crystal's error per GPa can be many times that, and those tests say nothing of a magnet's slopes."}, "notes": ["The remaining notes are on the crystal's structure and ground state.", "In our tests on oxides of divalent Mn or Ni, the gap in r²SCAN with a U was mostly too narrow, by up to 1.8 eV.", "r²SCAN+U can choose the wrong magnetic order, or give one to a crystal that really has none."], "values": {"gap_slope_with_pressure_meV_per_GPa": 20.0, "gap_slope_with_log_volume_eV": -1.13, "least_direct_gap_slope_with_log_volume_eV": -1.13, "log_moment_slope_with_log_volume": 0.0, "hydrostatic_bulk_modulus_GPa": 56.6}, "structure": {"cell": {"a": 4.961, "c": 23.678}, "sites": [["Ba", "3a", 0, 0, 0], ["Ni", "6c", 0, 0, 0.1688], ["As", "6c", 0, 0, 0.4268], ["O", "6c", 0, 0, 0.3566], ["O", "18f", 0.01, 0.3341, 0.1157]], "relaxed_in": "r²SCAN+U (U = 2.4 eV on Ni)", "starting_structure": "a measured one from the Crystallography Open Database"}, "ground_state": {"method": "r²SCAN+U", "program": "dft", "energy_above_hull_meV_per_atom": 0, "band_gap_eV": 3.79, "magnetic_order": "antiferromagnetic"}, "notes_on_the_results": {"notes": ["With 2% less and more volume (steps of 0.02 in ln V), and the shape and atoms relaxed, in the same magnetic order, the pressure changes by +1.19 and −1.07 GPa, which is a bulk modulus of 56.6 GPa. Each 1% of volume changes a by 0.09% and c by 0.82%.", "The r²SCAN+U gap changes by +22 meV when squeezed and by −24 meV when stretched, so dE/d ln V is −1.13 eV and dE/dP is 20.0 meV per GPa.", "The gap stays direct, so the least direct gap has nearly the same slope.", "The integral of the spin density's size, which is 0.31 μB per atom, changes by 0.00% when squeezed and by 0.00% when stretched, so d ln m/d ln V is 0.00."]}, "run_times": {"this_property": ["r²SCAN+U relaxation in a fixed cell, 9 runs (26 atoms, 128 k-points, spin-polarised): from 44 s (2 steps) to 1.7 min (5 steps) on 16 vCPUs (AMD EPYC), summing to 11 min.", "r²SCAN+U single point with band energies, 3 runs (26 atoms, 128 k-points, bands at 76 k-points, spin-polarised): 44 to 55 s each on 16 vCPUs (AMD EPYC), summing to 2.5 min.", "Together these used 3.6 vCPU-hours."]}}